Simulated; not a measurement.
{"material": "amorphous Fe₇₄P₁₆Ti₁₀", "nominal_atomic_percent": {"Fe": 74.0, "P": 16.0, "Ti": 10.0}, "how_its_cells_were_made": "The learned potential PET-OMat-S 1.0 cooled 4 melts of about 100 atoms (starting temperature 1600 to 1800 K) at 18 to 20 K/ps, with its pressure corrected to DFT's, to 45% of their starting temperature, and then to 300 K in a few ps. VASP, in r²SCAN at one k-point, with collinear spin from a ferromagnetic start, then relaxed each glass's atoms and volume at 0 K. So fast a quench leaves more disorder than a real glass has, and the composition may really crystallise or unmix.", "cell": "Number 3 of 4. One cell's values scatter about the glass's.", "atoms_in_the_cell": {"Fe": 74, "P": 16, "Ti": 10}, "structure": {"method": "A learned potential's quench, relaxed in r²SCAN by VASP.", "cubic_cell_side_angstrom": 10.718, "positions_angstrom": {"Fe": [[6.13, 8.85, 4.47], [9.44, 9.72, 9.71], [8.96, 3.2, 8.06], [4.35, 3.09, 9.98], [5.43, 3.1, 1.64], [7.49, 10.23, 0.66], [9.56, 4.0, 5.75], [7.55, 2.97, 3.95], [1.1, 5.99, 9.53], [7.74, 10.09, 6.39], [8.66, 8.52, 7.85], [5.24, 6.89, 9.26], [6.75, 5.04, 2.54], [5.24, 9.69, 2.04], [2.52, 10.5, 6.92], [9.6, 7.17, 9.8], [4.21, 4.32, 5.95], [1.32, 4.77, 0.96], [5.1, 4.72, 8.34], [2.73, 3.89, 7.86], [7.68, 5.17, 9.4], [1.13, 3.25, 9.67], [2.82, 2.73, 1.06], [4.05, 8.5, 5.58], [1.48, 8.98, 2.43], [1.34, 0.88, 5.11], [2.36, 6.8, 1.27], [5.17, 10.69, 6.35], [7.35, 8.16, 10.0], [6.11, 8.79, 7.65], [0.93, 8.62, 0.04], [2.78, 10.0, 9.71], [6.54, 1.14, 2.58], [10.61, 6.65, 1.29], [2.79, 1.6, 8.9], [3.29, 2.67, 3.79], [9.36, 5.89, 7.67], [7.99, 3.64, 0.97], [9.24, 8.58, 1.24], [4.97, 0.94, 0.06], [9.85, 4.65, 10.41], [10.56, 10.35, 3.64], [3.76, 8.63, 7.89], [9.02, 1.45, 2.33], [10.61, 2.52, 4.0], [3.64, 7.82, 3.31], [5.49, 6.4, 4.25], [7.96, 9.91, 3.14], [2.76, 10.71, 1.21], [1.34, 6.23, 3.41], [6.77, 2.99, 9.24], [3.06, 7.57, 9.89], [9.15, 8.88, 4.95], [4.95, 2.3, 7.62], [10.48, 10.63, 1.11], [10.61, 10.09, 6.68], [7.26, 1.94, 6.67], [8.15, 7.16, 3.26], [5.36, 2.23, 5.13], [5.03, 6.97, 1.17], [3.12, 6.29, 7.75], [7.58, 7.23, 5.8], [5.8, 4.96, 0.17], [5.24, 6.68, 6.66], [5.13, 9.19, 10.21], [0.63, 0.19, 8.95], [3.39, 5.21, 10.24], [1.43, 1.24, 2.63], [10.03, 6.31, 4.81], [1.03, 6.11, 6.54], [8.07, 6.2, 0.92], [3.74, 5.09, 2.4], [3.06, 6.3, 5.21], [0.01, 2.76, 1.32]], "P": [[6.72, 0.5, 4.74], [4.22, 1.21, 2.3], [7.96, 5.27, 4.53], [9.18, 0.78, 7.81], [1.3, 1.26, 0.07], [3.09, 2.1, 6.06], [1.55, 3.79, 2.9], [0.32, 4.35, 7.79], [7.16, 6.75, 8.0], [6.92, 8.23, 1.68], [4.55, 0.05, 8.52], [7.1, 1.67, 0.4], [10.21, 7.75, 6.53], [3.42, 8.69, 1.09], [10.35, 7.95, 3.25], [5.2, 4.08, 3.89]], "Ti": [[9.42, 1.73, 10.15], [9.2, 1.07, 5.2], [6.88, 4.42, 6.62], [3.59, 10.63, 4.26], [1.15, 8.37, 8.21], [1.47, 8.52, 5.13], [1.48, 4.05, 5.32], [0.63, 2.0, 7.18], [6.98, 0.22, 8.9], [9.71, 4.59, 2.74]]}}, "density": {"method": "The volume that VASP's r²SCAN gave after the learned potential's quench.", "known_error": "Against 31 measured amorphous metals it was 3% high on average, and its root-mean-square error in a change was 9%.", "g_per_cm3": 6.89}}